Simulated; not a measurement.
{"formula": "RuO2", "space_group": "P4_2/mnm", "property": "dilute substitutional solute", "of": {"solute": "Ga"}, "method": {"name": "r²SCAN supercell, relaxed in a fixed cell and corrected for its strain", "program": "dft", "known_error": "In pure non-magnetic metals, plain r²SCAN missed 22 measured heats of solution by 0.13 eV on average and up to 0.5, 32 changes of volume by 0.6 Å³ and up to 3.8, with transition metals' the worst, and 18 bindings with a vacancy by 0.07 eV and up to 0.2, and all three heats at saturation were 0.3 to 0.7 eV too high; no compound was checked; no magnet was checked in this functional."}, "notes": ["One atom of Ga took the place of one of Ru or O in an antiferromagnetic supercell of 72 atoms that repeats every 9.3 Å, and the atoms were relaxed in the fixed cell. Each of two unlike sites was calculated.", "No site between the atoms was calculated. Each relaxation kept its starting symmetry, so a lower form with less would have been missed. Zero-point motion and the entropy of vibrations are left out.", "The remaining notes are on the crystal's structure and ground state.", "Without a U, r²SCAN can turn an insulating oxide or halide with moments into a metal.", "r²SCAN can give a metal moments that are too large, or that the real one lacks, and can choose the wrong order."], "caution": "The crystal's structure or ground state is in some doubt; see the notes after the results.", "values": {"replaces": "Ru", "heat_of_solution_from_its_element_eV": -2.9, "chemical_potential_of_the_replaced_atom_for_that_heat_from_its_element_eV": -1.38, "heat_of_solution_at_saturation_eV": 0.67, "change_of_volume_Å3_per_solute_atom": -1.0}, "structure": {"cell": {"a": 4.497, "c": 3.111}, "sites": [["Ru", "2a", 0, 0, 0], ["O", "4f", 0.3045, 0.3045, 0]], "relaxed_in": "r²SCAN", "starting_structure": "a measured one from the Crystallography Open Database"}, "ground_state": {"method": "r²SCAN", "program": "dft", "energy_above_hull_meV_per_atom": 0, "magnetic_order": "antiferromagnetic"}, "notes_on_the_results": {"notes": ["Its heat of solution on Ru is −2.90 eV, counted from α-Ga (space group Cmce), so dissolving it gives off heat. That is for the growth of the host that favours the solute most, with a chemical potential, counted from the element at 0 K, of −1.38 eV for Ru, in equilibrium with O₂ gas at 1000 K and 1 bar. It would be 1.31 eV on O, in the growth that favours each. At saturation the heat on Ru is 0.67 eV, with chemical potentials, counted from the elements at 0 K, of −3.57 eV for Ga and −1.38 eV for Ru, in equilibrium with O₂ gas at 1000 K and 1 bar and solid Ga₂O₃ from the Materials Project. The higher that is, the less dissolves.", "Relaxing moves the nearest atoms: 6 O by 0.01 Å outwards on average. By the cell's stress and the host's bulk modulus, each atom of Ga would shrink the crystal by 1.0 Å³, or 10% of a mean atom's volume. The Ga has next to no moment.", "The remaining notes are on the crystal's structure and ground state.", "The ground state leaves out spin–orbit coupling, which is strong on Ru, and can change or remove the moments, and with them the order and any gap."]}, "run_times": {"this_property": ["Choice of a supercell: 2 s on 16 vCPUs (AMD EPYC).", "r²SCAN single point, 4 runs (spin-polarised): from 39 s (6 atoms, 2,520 k-points) to 6.9 min (72 atoms, 210 k-points) on 16 vCPUs, summing to 9.4 min.", "r²SCAN single point (72 atoms, 210 k-points, spin-polarised): 7.6 min on 32 vCPUs (AMD EPYC).", "r²SCAN relaxation in a fixed cell, 4 runs (72 atoms, 3×3×3 k-mesh, spin-polarised): from 71 s (4 steps) to 6.7 min (14 steps) on 16 vCPUs (AMD EPYC), summing to 12 min.", "Together these used 9.9 vCPU-hours.", "Its runs, timed or not, include those on the perfect crystal, but not any shared ones behind its elements' energies and its competing phases."]}}